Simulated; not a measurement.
{"fragment": "cyclo[CCH(O)CHCHCHCH]", "formula": "C6H5O", "face": "Mo(111)", "about": "Part of a network of reactions for the thermal atomic layer deposition of Mo on itself. The slab was cut from the crystal at rev-vdW-DF2's lattice (a = 3.149 Å), and is 9.7 Å thick, with its lowest 50% of atoms held. In rev-vdW-DF2 its surface energy is 8% above that of the lowest face that was tried, (110). In rev-vdW-DF2's tests of this slab with Cl, CO and an adatom, a finer k-mesh than the energies' moved an energy of adsorption by up to 0.03 eV (1.5%), a wider cell (where the site was the same) by 0.010 eV (0.6%), and more held layers by 0.06 eV (3.7%), where the percentages are of those energies' mean size.", "method": "Plane-wave PAW DFT. rev-vdW-DF2 made the structures and vibrations, from starts that learned potentials proposed, and r²SCAN+rVV10, optB88-vdW and RPBE are single points on those structures. optB88-vdW is close kin to rev-vdW-DF2, so their agreement shows little, and RPBE has no dispersion, so it binds large fragments too weakly. A star marks what is adsorbed. Each fragment is alone in its cell on a clean face, where a film that grows is crowded and rough. Energies are electronic, with no zero-point energy unless they say so. The slab is Mo84, with its lowest 42 atoms held, in a cell of 1.20 nm² by 25 Å, with a dipole correction. Its k-mesh is 2×2 shifted for structures and 3×3 shifted for energies, which are extrapolated from a Gaussian smearing of 0.2 eV. Each energy had a search for lower electronic states. rev-vdW-DF2's also tested for a magnet, and the other methods have spin only where it found one. Free molecules and solids were relaxed in rev-vdW-DF2 too, in cells and meshes of their own, and each method has one cutoff for them and the slab. Atoms count as bonded within 1.22 times the sum of their covalent radii plus 0.1 Å, and hollows of different stacking aren't told apart. Wavenumbers are with the slab held still, so by the reduced mass the stretch of a bond to one of its atoms is too low, by up to about half where that atom is much the lighter.", "search": "The learned potential PET-MAD relaxed 112 starts, which were made by docking it at random sites. It then tried 96 changes to the lowest. Another learned potential relaxed 144 more starts. DFT relaxed 5 of the proposed structures.", "known_errors": ["Against 9 binding energies of H, O and small molecules on Ru, Rh and Ir, derived from measurements, the mean absolute error was 0.33 eV (29% of the mean size) in rev-vdW-DF2, 0.49 (43%) in r²SCAN+rVV10, 0.33 (29%) in optB88-vdW and 0.29 (25%) in RPBE. In rev-vdW-DF2, all of them were too strong. RPBE's error is mostly that of NH₃ and two alkanes, which it binds too weakly or not at all. In rev-vdW-DF2, 7 differences between them of over 0.2 eV (0.61 on average) were 25% off, and 100% had the right sign. So rev-vdW-DF2 missed our pass mark (0.2 eV and 25%, with differences under 50% off and 85% right in sign). Trends between faces are barely tested. No measured case had a halogen, a precursor or a large ligand, or was on Mo or a compound.", "A random 75 early fragments were searched again, about three times as hard and from another seed. In rev-vdW-DF2 that found a state over 0.1 eV lower (3% of a mean formation energy) in 6 of them, by at most 0.8 eV. The larger ones among them had had about 50 to 65 starts on PET-MAD, where later ones have 112."], "first_starts_that_became_something_else_on_PET-MAD": {"cyclo[C(O)CCHCHCHCH]* + H*": 11, "cyclo[CCCH(O)CHCHCH]* + H*": 4, "CHCHCHCHCCHO*": 3, "cyclo[C(CHO)CHCHCHCH]*": 3, "others": 18}, "formation_energy_eV": {"reaction": "H2O(g) + 6 CH4(g) → cyclo[CCH(O)CHCHCHCH]* + 10.5 H2(g)", "rev-vdW-DF2": 4.56, "r²SCAN+rVV10": 5.14, "optB88-vdW": 4.61, "RPBE": 7.13, "range": "2.57 eV, 48% of their mean size (0.58 eV without RPBE)", "signs": "agree"}, "in_rev-vdW-DF2": {"bonded": "O to 2 Mo; C to 1 Mo (×2); C to 2 Mo (×4)", "bonds_to_the_slab_Å": {"O1–Mo(s)": [2.1, 2.13], "C2–Mo(s)": [2.7], "C4–Mo(s)": [2.14, 2.52], "C5–Mo(s)": [2.38, 2.58], "C7–Mo(s)": [2.19], "C9–Mo(s)": [2.42, 2.65], "C11–Mo(s)": [2.32, 2.45]}, "own_bonds_Å": {"O1–C2": 1.45, "C2–C4": 1.53, "C4–C5": 1.46, "C5–C7": 1.45, "C7–C9": 1.44, "C2–C11": 1.54, "C9–C11": 1.48}, "bader_charge_e": -1.94, "bader_charges_e": {"O1": -1.09, "C2": 0.46, "C4": -0.49, "C5": -0.23, "C7": -0.2, "C9": -0.2, "C11": -0.33}, "work_function_eV": {"clean": 4.27, "with_it": 3.95}, "d_band_centre_of_the_bonded_atoms_when_clean_eV": -0.15, "largest_move_of_a_slab_atom_Å": 0.16, "wavenumbers_cm-1": "149 171 219 245 268 335 380 407 450 483 545 556 617 682 725 761 810 890 905 915 963 978 1019 1085 1132 1159 1228 1254 1274 1329 1356 2815 2826 3000 3045 3067", "poses_and_their_eV_above_it_on_the_structures_mesh": [["O to 2 Mo; C to 1 Mo (×2); C to 2 Mo (×4)", 0.0], ["O to 2 Mo; C to 3 Mo; C to 2 Mo (×2); C to 1 Mo (×2)", 0.18], ["O to 2 Mo; C to 3 Mo; C to 1 Mo (×2); C to 2 Mo (×2)", 0.19]], "structure_Å": "O1 0.00 0.00 1.25; C2 1.35 0.06 1.76; H3 1.27 0.30 2.85; C4 2.19 1.20 1.18; C5 3.55 1.14 1.73; H6 4.04 2.05 2.09; C7 4.06 -0.13 2.21; H8 4.97 -0.15 2.83; C9 3.40 -1.36 1.87; H10 3.83 -2.27 2.29; C11 1.95 -1.35 1.59; H12 1.42 -2.09 2.24; Mo(s) -0.61 0.72 -0.66; Mo(s) 0.26 -1.71 0.05; Mo(s) 3.64 2.14 -0.65; Mo(s) 1.13 2.69 0.07; Mo(s) 4.59 -0.23 0.09; Mo(s) 2.75 -2.17 -0.57"}, "run_times": ["a search for a fragment's poses with the learned potential PET-MAD (96 atoms): 1,077 s on 16 vCPUs (Intel Xeon).", "relaxations with a learned potential, and not DFT (96 atoms): 29 s on one shared H100.", "rev-vdW-DF2 relaxation of a slab, 6 runs (84 to 96 atoms): 71 to 363 s each on 16 vCPUs (AMD EPYC, Intel Xeon).", "rev-vdW-DF2 single point on a slab, with a search for lower electronic states, 3 runs (84 to 96 atoms): 55 to 1,324 s each on 16 vCPUs (AMD EPYC, Intel Xeon).", "r²SCAN+rVV10 single point on a slab, with a search for lower electronic states, 2 runs (84 to 96 atoms): 183 to 254 s each on 16 vCPUs (AMD EPYC).", "optB88-vdW single point on a slab, with a search for lower electronic states, 2 runs (84 to 96 atoms): 81 to 278 s each on 16 vCPUs (Intel Xeon).", "RPBE single point on a slab, with a search for lower electronic states, 2 runs (84 to 96 atoms): 62 to 168 s each on 16 vCPUs (AMD EPYC, Intel Xeon).", "rev-vdW-DF2 force constants of an adsorbate by finite differences in the DFT code, 2 runs (96 atoms): 942 to 2,535 s each on 16 vCPUs (AMD EPYC, Intel Xeon)."]}